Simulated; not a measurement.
{"formula": "La3Pd4Zn7", "space_group": "C2/m", "property": "plasma frequency and Fermi velocity", "method": {"name": "r²SCAN", "program": "The DFT code and BoltzTraP2 26.3.1", "known_error": "In our tests on 28 metals, its plasma frequencies missed the measured ones by 13% in the median and were mostly too high, most of all in the magnets Fe and FeSn, at 1.7 and 2.6 times the measured."}, "notes": ["BoltzTraP2 interpolated the bands from 1566 irreducible k-points. The sums over the Fermi surface are at 300 K, without spin–orbit coupling. The plasma frequency is Drude's, unscreened. All electrons are taken to have one mean free path λ, which isn't calculated. Correlations that make electrons heavier are left out."], "structure": {"cell": {"a": 15.576, "b": 4.424, "c": 9.349, "beta": 123.7}, "sites": [["La", "2a", 0, 0, 0], ["La", "4i", 0.3016, 0, 0.3008], ["Pd", "4i", 0.1132, 0, 0.8335], ["Pd", "4i", 0.3343, 0, 0.7054], ["Zn", "2c", 0, 0, 0.5], ["Zn", "4i", 0.1316, 0, 0.4113], ["Zn", "4i", 0.3241, 0, 0.9821], ["Zn", "4i", 0.4972, 0, 0.7017]], "relaxed_in": "r²SCAN", "starting_structure": "a calculated one from the Alexandria database"}, "values": {"plasma_frequency_eV": 3.42, "rms_fermi_velocity_1e5_m_per_s": 4.06, "resistivity_times_mean_free_path_1e-16_ohm_m2": 18.4, "lowest_plasma_frequency_eV": 2.67, "highest_plasma_frequency_eV": 4.25, "resistivity_times_mean_free_path_along_best_axis_1e-16_ohm_m2": 12.5, "resistivity_times_mean_free_path_along_worst_axis_1e-16_ohm_m2": 27.9}, "ground_state": {"method": "r²SCAN", "program": "dft", "energy_above_hull_meV_per_atom": 19, "magnetic_order": "none"}, "notes_on_the_results": {"notes": ["The plasma frequency is 4.25 eV along b, 3.14 at 7° from the normal to the bc plane and 2.67 at 7° from c, with a root mean square of 3.42. On their own k-mesh, these sums have 0.52 states per eV and atom at the Fermi level.", "The resistivity times λ is 12.5 × 10⁻¹⁶ Ω m² along b, 21.2 at 7° from the normal to the bc plane and 27.9 at 7° from c, with a harmonic mean of 18.4."]}, "run_times": {"this_property": ["r²SCAN single point with band energies, 8 runs (14 atoms, 189 k-points): from 22 s (bands at 85 k-points) to 46 s (bands at 783 k-points) on 16 vCPUs, summing to 5.2 min.", "BoltzTraP2, band interpolation and Boltzmann transport, 4 runs (14 atoms, 8 bands): from 3 s (221 irreducible k-points) to 11 s (1,566 irreducible k-points) on 4 vCPUs (AMD EPYC), summing to 22 s.", "Together these used 84 vCPU-minutes."]}}